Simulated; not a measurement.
{"formula": "HfZr2TiN4", "space_group": "P2/m", "property": "plasma frequency and Fermi velocity", "method": {"name": "r²SCAN", "program": "The DFT code and BoltzTraP2 26.3.1", "known_error": "In our tests on 28 metals, its plasma frequencies missed the measured ones by 13% in the median and were mostly too high, most of all in the magnets Fe and FeSn, at 1.7 and 2.6 times the measured."}, "notes": ["BoltzTraP2 interpolated the bands from 12630 irreducible k-points. The sums over the Fermi surface are at 300 K, without spin–orbit coupling. The plasma frequency is Drude's, unscreened. All electrons are taken to have one mean free path λ, which isn't calculated. Correlations that make electrons heavier are left out."], "structure": {"cell": {"a": 5.489, "b": 3.178, "c": 5.515, "beta": 109.43}, "sites": [["Hf", "1a", 0, 0, 0], ["Zr", "1f", 0, 0.5, 0.5], ["Zr", "1g", 0.5, 0, 0.5], ["Ti", "1e", 0.5, 0.5, 0], ["N", "2m", 0.258, 0, 0.7634], ["N", "2n", 0.2497, 0.5, 0.2389]], "relaxed_in": "r²SCAN", "starting_structure": "a calculated one from the Alexandria database"}, "values": {"plasma_frequency_eV": 7.35, "rms_fermi_velocity_1e5_m_per_s": 8.03, "resistivity_times_mean_free_path_1e-16_ohm_m2": 7.55, "lowest_plasma_frequency_eV": 7.05, "highest_plasma_frequency_eV": 7.5, "resistivity_times_mean_free_path_along_best_axis_1e-16_ohm_m2": 7.3, "resistivity_times_mean_free_path_along_worst_axis_1e-16_ohm_m2": 8.07}, "ground_state": {"method": "r²SCAN", "program": "dft", "energy_above_hull_meV_per_atom": 60, "magnetic_order": "none"}, "notes_on_the_results": {"notes": ["The plasma frequency is 7.05 eV at 6° from the normal to the bc plane and 7.50 across that direction, with a root mean square of 7.35. On their own k-mesh, these sums have 0.36 states per eV and atom at the Fermi level.", "The resistivity times λ is 7.30 × 10⁻¹⁶ Ω m² at 7° from c, 7.33 along b and 8.07 at 7° from the normal to the bc plane, with a harmonic mean of 7.55."]}, "run_times": {"this_property": ["r²SCAN single point with band energies, 15 runs (8 atoms, 432 k-points): from 8 s (bands at 320 k-points) to 24 s (bands at 2,105 k-points) on 16 vCPUs (AMD EPYC), summing to 3.9 min.", "BoltzTraP2, band interpolation and Boltzmann transport, 3 runs (8 atoms, 5 bands): from 11 s (241 irreducible k-points) to 18 s (1,664 irreducible k-points) on 4 vCPUs (AMD EPYC), summing to 41 s.", "BoltzTraP2, band interpolation and Boltzmann transport, 2 runs (8 atoms, 5 bands): 59 s (4,422 irreducible k-points) and 8.2 min (12,630 irreducible k-points) on 32 vCPUs.", "Together these used 6.0 vCPU-hours."]}}